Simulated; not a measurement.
{"formula": "Li3Tb2SbS6", "space_group": "C2/m", "property": "band gap", "method": {"name": "HSE06, without phonons or spin–orbit coupling, but for the values that name the coupling", "program": "our DFT code", "known_error": "In our tests on six semiconductors with 4f electrons in the core, HSE06's gap was narrower than the measured one, mostly an edge of absorption, by 0.35 eV on average and by up to 0.6."}, "notes": ["HSE06's band edges were sought on its k-mesh, at points where the ground state's bands lie at or near their edges, and where its own levels pointed to a narrower gap. So a place that symmetry doesn't fix is usually taken from those bands, and is only rough.", "Real 4f levels can lie within the gap, and absorb light below it.", "Coordinates of k are in the reciprocal axes of the conventional cell.", "The remaining notes are on the crystal's structure and ground state.", "Tb is calculated as trivalent, with its 4f electrons held in the core, so their moment and levels are left out. Its PAW file is pslibrary's, regenerated with an added f projector that was set by agreement with VASP.", "The ground state's values with spin–orbit coupling are our DFT code's without it, plus the changes that VASP finds in r²SCAN, since our DFT code can't add it with our PAW files that hold 4f electrons in the core."], "values": {"band_gap_eV": 2.57, "gap_type": "indirect", "valence_top_at": "near k = (0.23, 0.04, 0.25)", "conduction_bottom_at": "zone-boundary point k = (0.5, 0.5, −0.5)", "least_direct_gap_eV": 2.97, "least_direct_gap_at": "zone-boundary point k = (0, 1, 0)", "band_gap_with_spin_orbit_eV": 2.56, "least_direct_gap_with_spin_orbit_eV": 2.96}, "structure": {"cell": {"a": 6.789, "b": 11.772, "c": 6.573, "beta": 110.03}, "sites": [["Li", "2a", 0, 0, 0], ["Li", "4g", 0, 0.3424, 0], ["Tb", "4h", 0, 0.1674, 0.5], ["Sb", "2d", 0, 0.5, 0.5], ["S", "4i", 0.2503, 0, 0.7508], ["S", "8j", 0.2504, 0.1661, 0.2486]], "relaxed_in": "r²SCAN", "starting_structure": "a calculated one from the Alexandria database"}, "ground_state": {"method": "r²SCAN", "program": "our DFT code", "energy_above_hull_meV_per_atom": 17, "band_gap_eV": 2.17, "band_gap_with_spin_orbit_eV": 2.16, "magnetic_order_without_4f_moments": "none"}, "notes_on_the_results": {"notes": ["The gap with spin–orbit coupling is HSE06's, less the 0.01 eV that the coupling takes from the gap in VASP's r²SCAN on this structure. That is only an estimate. The least direct gap with it is estimated in the same way. The coupling can't be added in our DFT code, since our PAW files with 4f electrons in the core are only scalar-relativistic."]}, "run_times": {"this_property": ["Our DFT code, HSE06 single point with band energies (12 atoms, 36 k-points, bands at 4 k-points): 94 s on 16 vCPUs (Intel Xeon)."]}}